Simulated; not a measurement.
{"formula": "Li5ReO6", "space_group": "C2/m", "property": "point defect", "of": {"defect": "interstitial Re"}, "method": {"name": "r²SCAN supercell at one k-point, searched from several starting structures in PBEsol, corrected for its size, and set against HSE06's band edges", "program": "VASP 6.6.1, with our DFT code for the band edges and the permittivity, and pydefect 0.10.1 for the correction"}, "notes": ["Charges from +7 to +1 were calculated, in a supercell of 96 atoms whose images lie 10.0 Å apart. There, at one mean-value k-point, away from Γ, VASP relaxed 25 defect structures with PBEsol, and then, with r²SCAN, the best at each charge that the defect held. A relaxation stops, often at its first step in the second functional, once it is predicted to gain under 4 meV more in the first or 8 meV in the second, and that gain is counted. One that runs out of steps may have up to 50 meV left. The size correction (after Kumagai and Oba) uses a static permittivity of 18 to 25 by axis.", "The band edges are HSE06's, by our DFT code, 3.6 eV apart. Aligned by the mean electrostatic potential, HSE06's valence-band top lies 0.75 eV below r²SCAN's, and its conduction-band bottom 0.28 eV above r²SCAN's, whose gap is 2.57 eV with the supercell's settings. These values leave out spin–orbit coupling, which narrows the ground state's gap by 0.08 eV. Unless it is said below, a deep level stays put while those edges move, so its depth changes by that edge's shift.", "The remaining notes are on the crystal's structure and ground state.", "The gap in r²SCAN is typically 20 to 30% too narrow, by our tests."], "caution": "Some of these results are doubtful; see the notes after them.", "structure": {"cell": {"a": 5.029, "b": 8.676, "c": 4.997, "beta": 110.03}, "sites": [["Li", "2a", 0, 0, 0], ["Li", "4g", 0, 0.3233, 0], ["Li", "4h", 0, 0.1663, 0.5], ["Re", "2d", 0, 0.5, 0.5], ["O", "4i", 0.2717, 0, 0.7266], ["O", "8j", 0.2304, 0.3468, 0.734]], "relaxed_in": "r²SCAN", "starting_structure": "a measured one from the Crystallography Open Database"}, "values": {"stable_charges": null, "transition_levels": null}, "ground_state": {"method": "r²SCAN", "program": "our DFT code", "energy_above_hull_meV_per_atom": 0, "magnetic_order": "none"}, "notes_on_the_results": {"notes": ["The defect's levels aren't settled, since at a charge of +5 the whole cell rearranged. Started from the same rearrangement, the perfect supercell gains nothing that matters in PBEsol, so the rearrangement is the defect's own, and reaches too far for this cell.", "The study goes on without counting those runs of the defect, so none of the numbers below is settled. As the Fermi level rises through the gap, the defect's charge goes from +7 to +6, then +4, then +3, then +2, then +1, then 0. (+7/+6) lies 0.43 eV above the valence-band top and 3.17 eV below the conduction-band bottom. (+6/+4) isn't settled: at a charge of +5, a state that holds its electron may be missing. Whatever that state's energy, the charges +6 and +4 cross 1.74 eV above the valence-band top and 1.86 eV below the conduction-band bottom. The charge of +4 may not be stable at all, since the state at a charge of +5 may lie lower. (+4/+3) lies 2.36 eV above the valence-band top and 1.24 eV below the conduction-band bottom. (+3/+2) lies 2.70 eV above the valence-band top and 0.90 eV below the conduction-band bottom. (+2/+1) isn't settled: at a charge of +1, a further electron may well be held like the one before it, but this method can't show by how much. (+1/0) isn't settled: at a charge of +1, a further electron may well be held like the one before it, but this method can't show by how much. It isn't known whether the defect can turn negative.", "At a charge of +3, with two unpaired electrons and 63% of the atoms' spin on one Re, it has 6 O at 1.98 to 2.05 Å, and one Li atom has moved 2.7 Å away from it. At a charge of +2, with one unpaired electron and 56% of the atoms' spin on one Re, it has 6 O at 1.98 to 2.06 Å, and one Li atom has moved 2.7 Å away from it. At a charge of +4, with one unpaired electron and 56% of the atoms' spin on one Re, it has 6 O at 1.90 to 2.04 Å, and one Li atom has moved 2.7 Å away from it. At a charge of +6, with one unpaired electron and 73% of the atoms' spin on one Re, it has 6 O at 1.84 to 1.97 Å, and one Li atom has moved 3.3 Å away from it. At a charge of +7, it has 6 O at 1.84 to 1.92 Å, and one Li atom has moved 3.3 Å away from it.", "Formation energy, not settled: −1.87 eV with the Fermi level in mid-gap (−12.98 eV at the valence-band top and 2.91 eV or less at the conduction-band bottom), under the conditions of growth that favour the defect most, with a chemical potential, counted from the element at 0 K, of 0.00 eV for Re, in equilibrium with elemental Re. Under the conditions that favour it least, it costs 7.02 eV more. Where the energy is below zero, the defect would form until it had moved the Fermi level.", "At a charge of +3 the defect can capture a hole from the valence-band top, which frees 2.36 eV. Its luminescence isn't settled, since its levels aren't, so these numbers are only for information. The atoms then move, by 2.6 amu^½ Å in mass-weighted distance, and give 0.92 eV to phonons, so the emission peaks at 1.44 eV. Of that relaxation, 0.46 eV is the correction for the cell's size, mostly for the ions' polarisation beyond it. The motion and its forces are only those within the cell. By the forces that set off that motion, the phonons' mean energy is 63 meV, and so the Huang–Rhys factor is 15. That makes the band 0.57 eV wide at half its height in the cold, and 0.62 eV at 300 K. The two states' parabolas cross 0.56 eV up, which is the classical barrier to capture without light. Any error in HSE06's gap passes into these energies.", "At a charge of +5 at least one starting structure didn't settle, or rearranged the whole cell, and is left out. Where Re has a partly filled d or f shell, its levels are less sure, since r²SCAN misplaces such a shell. At a charge of +7 the correction for the cell's size is 6.2 eV. It takes the charge as a point, and hasn't been tested here at so high a charge, so what rests on that state is less sure than usual.", "These further numbers aren't settled. Another state at a charge of +5 isn't counted, since the whole cell rearranged. If it is counted, then by r²SCAN's own states, at +7, +6, +5, +4, +3, +2 and +1, (+6/+5) lies 0.90 eV above the valence-band top, (+5/+3) lies 1.13 eV below the conduction-band bottom and (+2/+1) lies 1.42 eV inside the conduction band. The formation energy in mid-gap is then −2.65 eV, under the conditions of growth that favour the defect most.", "Each charge's spin was chosen at a k-point that splits degenerate levels, and in PBEsol unless another came close there, so a higher one may be the true one. Only its likeliest places were calculated, so a lower one may have been missed. At a charge of +3, +2, +4, +6 and +7 it has pushed one Li so far that it may have taken that atom's site, and left that atom as the interstitial. The two may then cost less apart. Only the nearest neighbours are listed, so longer bonds may be left out."], "on_the_method": {"known_error": "This sort of defect wasn't checked systematically, but donors' levels deeper than 0.1 eV were 0.4 eV from measured ones on average, and anion vacancies' 0.6 eV; formation energies were 0.5 eV off for Schottky and Frenkel pairs, nearly all in halides, and a like calculation of neutral oxygen vacancies was 0.8 eV off."}}, "run_times": {"this_property": ["Our DFT code, r²SCAN single point (12 atoms, 100 k-points): 5 s on 4 vCPUs (AMD EPYC).", "Our DFT code, HSE06 single point with band energies (12 atoms, 100 k-points, bands at 6 k-points): 57 s on 16 vCPUs (Intel Xeon).", "Our DFT code, r²SCAN single point with band energies (12 atoms, 6×6×6 k-mesh, bands at 4 k-points): 5 s on 4 vCPUs (AMD EPYC).", "Our DFT code, r²SCAN DFPT Γ-point phonons, permittivity and Born charges with their ground state (12 atoms, 135 k-points, further k-points of its own for the field's response): 17 s on 16 vCPUs (AMD EPYC).", "pydefect, finite-size charge corrections, 36 runs: 2 to 3 s each on 4 vCPUs, summing to 89 s.", "Its runs, timed or not, include those on the perfect crystal, and any on an element, but not those behind its hull of competing phases."]}}